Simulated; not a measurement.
{"formula": "Na3CoSc3O8", "space_group": "R-3m", "property": "band gap", "method": {"name": "HSE06, without phonons or spin–orbit coupling", "program": "dft", "known_error": "In our tests on 44 magnetic insulators of 3d metals, HSE06 missed the measured gap, mostly an edge of absorption, by 0.7 eV on average, and was usually too wide."}, "notes": ["Whether the gap is direct is judged in the zone of the magnetic cell, which is twice as large as the crystal's primitive cell and folds its bands.", "Excitations within a partly filled d shell can absorb light far below this gap.", "The remaining notes are on the crystal's structure and ground state.", "r²SCAN+U can choose the wrong magnetic order, or give one to a crystal that really has none."], "values": {"band_gap_eV": 3.02, "gap_type": "indirect", "least_direct_gap_eV": 3.09, "sizes_of_the_largest_moments_within_atomic_spheres_μB": {"Co": 1.14}}, "structure": {"cell": {"a": 6.167, "c": 16.206}, "sites": [["Na", "9d", 0.5, 0, 0.5], ["Co", "3a", 0, 0, 0], ["Sc", "9e", 0.5, 0, 0], ["O", "6c", 0, 0, 0.2661], ["O", "18h", 0.1531, 0.8469, 0.0639]], "relaxed_in": "r²SCAN+U (U = 2.3 eV on Co)", "starting_structure": "a calculated one from the Alexandria database"}, "ground_state": {"method": "r²SCAN+U", "program": "dft", "energy_above_hull_meV_per_atom": 52, "band_gap_eV": 1.77, "magnetic_order": "antiferromagnetic"}, "run_times": {"this_property": ["HSE06 single point with band energies (30 atoms, 24 k-points, bands at 5 k-points, spin-polarised): 3.7 min on 16 vCPUs (Intel Xeon)."]}}